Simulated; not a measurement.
{"formula": "Mg6ZnGa2", "space_group": "C2/m", "property": "Bader charges", "method": {"name": "r²SCAN, with Bader's analysis of the density", "program": "our DFT code", "known_error": "In our tests on over 100 crystals, our DFT code's and VASP's mean charges of an element differed by 0.01 e in the median, and by about 0.3 e at most, in perchlorates, where our DFT code's match a calculation with all the electrons."}, "notes": ["Sites are numbered by element in the order of the structure's list, and are given only where an element's atoms differ by 0.05 e or more.", "A Bader charge is not an oxidation state: in a salt it's usually smaller, and in an alloy it also counts how the atoms share the space.", "Our own script averages the atoms' charges, and gives any maximum of the density on a bond between two like atoms of a non-metal or metalloid to those atoms.", "Electrons between the atoms, as in an electride, count as an atom's unless the density has a maximum there."], "values": {"mean_charges_e": {"Mg": 1.22, "Zn": -1.52, "Ga": -2.69}, "charges_of_unlike_sites_e": {"Mg1": 1.26, "Mg2": 0.97, "Mg3": 1.43}, "mean_basin_volumes_Å3": {"Mg": 9.6, "Zn": 30.2, "Ga": 42.1}, "electrons_outside_the_atoms_per_formula_unit": 0.42}, "structure": {"cell": {"a": 9.245, "b": 4.395, "c": 8.947, "beta": 104.55}, "sites": [["Mg", "4i", 0.0016, 0, 0.6838], ["Mg", "4i", 0.3326, 0, 0.4443], ["Mg", "4i", 0.3371, 0, 0.0973], ["Zn", "2a", 0, 0, 0], ["Ga", "4i", 0.3289, 0, 0.7695]], "relaxed_in": "r²SCAN", "starting_structure": "a calculated one from the Alexandria database"}, "ground_state": {"method": "r²SCAN", "program": "our DFT code", "energy_above_hull_meV_per_atom": 84, "magnetic_order": "none"}, "notes_on_the_results": {"notes": ["The density has maxima away from the nuclei, whose 0.42 electrons per formula unit belong to no atom.", "The basins leave out 2% of the cell, where the density is under 0.001 electrons per bohr³ or belongs to no atom."]}, "run_times": {"this_property": ["Our DFT code, r²SCAN single point with Bader charges (9 atoms, 576 k-points): 13 s on 16 vCPUs (AMD EPYC)."]}}